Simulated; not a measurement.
{"formula": "Sr2ZnPtO6", "space_group": "C2/m", "property": "electric field gradients and quadrupole couplings", "method": {"name": "r²SCAN", "program": "dft", "known_error": "In our tests on 74 crystals, none a known magnet or with a U, 83 quadrupole couplings lay typically 10% from the measured ones, but small ones can be far off, and in four salts with nearly degenerate d orbitals Fe's Mössbauer splittings were mostly 1.6 to 3 times too large."}, "notes": ["The gradients are for atoms at rest. Vzz is the tensor's principal value of largest size. A coupling is the size of eQVzz/h, for the isotope's tabulated quadrupole moment Q (Stone, IAEA, INDC(NDS)-0833, 2021). A site's number counts its element's sites in the structure's order.", "Spin–orbit coupling is left out, which can move the gradients at and beside Pt. In our tests it moved some heavy elements' by next to nothing, and Bi's in Bi₂Se₃ by over half.", "The gradients are those of the magnetic state, whose order, uneven filling of the orbitals or slight distortion can give a site a gradient or an asymmetry that the structure's symmetry forbids. Where it makes a site's atoms differ, the largest is given. An NQR line leaves out the hyperfine field of that order, which would split it.", "The remaining notes are on the crystal's structure and ground state.", "Without a U, r²SCAN can turn an insulating oxide or halide with moments into a metal.", "The magnetic orders were compared without spin–orbit coupling, which is strong on Pt, and can change which is lowest.", "r²SCAN can give a metal moments that are too large, or that the real one lacks, and can choose the wrong order."], "caution": "Some of these results are doubtful; see the notes after them.", "values": {"sites": {"Sr": {"Vzz_1e21_V_per_m2": -2.97, "asymmetry": 0.63, "isotope": "87Sr", "quadrupole_coupling_size_MHz": 21.9, "highest_NQR_line_MHz": 3.53}, "Zn": {"Vzz_1e21_V_per_m2": -0.72, "asymmetry": 0.85, "Vzz_axis": "towards a neighbouring O", "isotope": "67Zn", "quadrupole_coupling_size_MHz": 2.11, "highest_NQR_line_MHz": 0.572}, "Pt": {"Vzz_1e21_V_per_m2": null}, "O1": {"Vzz_1e21_V_per_m2": 11.9, "asymmetry": 0.04, "isotope": "17O", "quadrupole_coupling_size_MHz": 7.37, "highest_NQR_line_MHz": 2.21}, "O2": {"Vzz_1e21_V_per_m2": 12.1, "asymmetry": 0.06, "isotope": "17O", "quadrupole_coupling_size_MHz": 7.47, "highest_NQR_line_MHz": 2.24}}}, "structure": {"cell": {"a": 9.667, "b": 5.567, "c": 5.678, "beta": 125.69}, "sites": [["Sr", "4i", 0.2502, 0, 0.7473], ["Zn", "2a", 0, 0, 0], ["Pt", "2d", 0, 0.5, 0.5], ["O", "4i", 0.256, 0, 0.1929], ["O", "8j", 0.0338, 0.2547, 0.2919]], "relaxed_in": "r²SCAN", "starting_structure": "a calculated one from the Open Quantum Materials Database"}, "ground_state": {"method": "r²SCAN", "program": "dft", "energy_above_hull_meV_per_atom": 34, "magnetic_order": "ferromagnetic"}, "notes_on_the_results": {"notes": ["In 10²¹ V/m², Vzz comes out as −2.45 (asymmetry 0.64) at Pt. That isn't given as a value, since it's what is left of large parts that cancel, on which our codes have disagreed.", "At Sr, O1 and O2, a coarser mesh of k-points may change the gradient by up to a quarter, or by 0.04 × 10²¹ V/m² where it is small.", "Where the asymmetry is near 1, Vzz's sign and axis say little.", "The remaining notes are on the crystal's structure and ground state.", "The crystal's relaxation began in space group P-1 with 10 atoms in the primitive cell, and ended within 0.03 Å of the higher symmetry of space group C2/m.", "Spin–orbit coupling takes the ground state's density of states at the Fermi level from 0.37 to 0.26 per eV per atom.", "By the formula's charges, its Pt has four 5d electrons, and in an octahedron spin–orbit coupling usually leaves such an ion with no moment (J = 0). So the real crystal may well have no moments on Pt, and no order of them. In our tests K₂OsBr₆ and Ba₂YIrO₆ kept their moments even with the coupling, though both are really non-magnetic (Warzanowski et al., doi:10.1103/PhysRevB.108.125120, 2023; and Hammerath et al., arXiv:1707.06027, 2017)."]}, "run_times": {"this_property": ["r²SCAN single point with electric field gradients, 2 runs (10 atoms, spin-polarised): 1.9 min (12×12×12 k-mesh) and 4.7 min (15×15×15 k-mesh) on 16 vCPUs (AMD EPYC)."]}}